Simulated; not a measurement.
{"formula": "NaPtIrO6", "space_group": "P-31c", "property": "magnetocrystalline anisotropy and orbital moments", "method": {"name": "r²SCAN with spin–orbit coupling, by second variation with a local stand-in for r²SCAN's exchange–correlation kernel in the spins' response", "program": "dft", "known_error": "On 20 ferromagnetic metals in our tests, given their measured structures and orders, it had the measured easy direction for 15 and the anisotropy constant within a factor of two for 10, but another order can reverse its sign."}, "notes": ["These values belong to the calculated collinear order, which may well not be the real one, and another order would have others.", "The finest k-mesh has 1,568 points, with 133 empty bands and a smearing of 0.1 eV.", "The remaining notes are on the crystal's structure and ground state.", "Without a U, r²SCAN can turn an insulating oxide or halide with moments into a metal.", "The magnetic orders were compared without spin–orbit coupling, which is strong on Ir, and can change which is lowest.", "r²SCAN can give a metal moments that are too large, or that the real one lacks, and can choose the wrong order."], "caution": "The crystal's structure or ground state is in some doubt; see the notes after the results.", "values": {"anisotropy_constant_MJ_per_m3": null}, "structure": {"cell": {"a": 5.225, "c": 9.866}, "sites": [["Na", "2b", 0, 0, 0], ["Pt", "2c", "1/3", "2/3", 0.25], ["Ir", "2d", "2/3", "1/3", 0.25], ["O", "12i", 0.0083, 0.379, 0.6446]], "relaxed_in": "r²SCAN", "starting_structure": "a calculated one from the Alexandria database"}, "ground_state": {"method": "r²SCAN", "program": "dft", "energy_above_hull_meV_per_atom": 66, "magnetic_order": "antiferromagnetic", "kind_of_order_is_decided_in_this_method": false}, "notes_on_the_results": {"notes": ["None of the figures below is given as a value, since it is an oxide or a halide that comes out as a metal, which is often false and then spoils the anisotropy.", "Spin–orbit coupling is added to the collinear state by second variation. In r²SCAN the spin moments within atomic spheres are Pt ±0.04; Ir ±0.70; O ±0.17 and ±0.12 μB.", "The easiest direction comes out as [0 0.08 1]. Spins along [210] cost 6.26 meV per magnetic atom more, and along [0 1 −0.02], the hardest, 14.68. The barrier between the first two is K = 8.60 MJ/m³, to within about 0.51 from the k-points and their smearing. The order has less symmetry than the crystal, and these directions are for one of its domains.", "Orbital moments within atomic spheres, in second variation, with the spins along [0 0.08 1] and then along [210], and positive where parallel to the atom's spin: Pt −0.017 and −0.008; Ir −0.021 and −0.061; O 0.010 and 0.003 μB.", "In the calculated order, spins are parallel out to 5.22 Å, and opposed in all of the Ir–Ir pairs at 5.78 Å and in all at 7.79 Å. The real crystal's pattern can be another.", "The remaining notes are on the crystal's structure and ground state.", "The magnetic order is undecided, since the lowest states are too close to rank with confidence.", "A distortion to a lower symmetry shifts atoms by up to 0.02 Å, which is averaged out in the structure that is given."]}, "run_times": {"this_property": ["r²SCAN single point with force-theorem magnetic anisotropy, 2 runs (18 atoms, 196 k-points, spin-polarised): 72 s and 5.2 min (1,568-point k-mesh for the non-self-consistent bands) on 16 vCPUs (AMD EPYC).", "pymatgen, Ewald sums of magnetic dipoles: 2 s on 4 vCPUs (AMD EPYC).", "Together these used 1.7 vCPU-hours."]}}